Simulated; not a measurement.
{"material": "amorphous ScTaO₄ on monolayer MoS₂", "family": "amorphous insulators on monolayer channels", "design": {"channel": "MoS2", "host": "Ta", "guest": "Sc", "share": 0.5, "nitrogen": 0}, "what": "one periodic stack of amorphous ScTaO₄ and monolayer MoS₂, with two interfaces", "formula": "Mo12Sc19Ta19H8O80S24", "method": "A stack is periodic, with one perfect trigonal prismatic sheet of 12 formula units between the two faces of a film of the insulator. The film was melted and quenched alone by the learned potential PET-MAD, with every mass set to 25 u, and four hydrogens on each face, which extra anions balance (two H₂O in an oxide). Restraints kept it within 21 Å, the anions apart, and each hydrogen on an anion near its face. That potential, with D3's dispersion, laid the sheet on the film and set the stack's height. Then r²SCAN+rVV10 relaxed its atoms for up to about eight steps at Γ, and r²SCAN at one other k-point lined up the sheet and the film's middle by the potentials at their atoms. The insulator's edges are medians over 6 cells of the glass alone, which PET-MAD quenched and r²SCAN relaxed. They are from PBE0 with 1/ε∞ of exact exchange, in one snapshot of PET-MAD's zero-point and 300 K vibrations. The sheet is cut from the 2H crystal, as r²SCAN+rVV10 relaxes that. Its edges are the free sheet's in HSE06, each moved as spin–orbit coupling moves r²SCAN's. The code is our DFT code, but for the crystal, the spin–orbit shifts and the glass's ε∞, which are VASP's.", "check_against_measurements": {"summary": "This method failed its check, against 20 barriers for holes by photoemission on MoS₂ and WS₂ of one or more layers. A change of insulator was 1.31 eV off (root mean square), where 0.5 was allowed and predicting no change gives 1.28. The values were 1.0 eV off, and the worst, one each of TiO₂ and ZnO, 2.5 eV. Three changes of channel on silica were 0.95 eV off, against 0.57. Six conduction edges by internal photoemission were from 0.4 eV too low to 1.4 eV too high. These figures are from before hydrogen was tethered to the anions in the melt. The channel's gap, which the barrier for electrons subtracts, is unchecked, as are the density, the permittivity and the bonds.", "properties": {}}, "caveats": ["The barriers rest on the dipoles of the film's faces, which the potential and the assumed amount of hydrogen set, and the standard errors leave that out. The potential feels no long-range field, and nothing keeps a film unpolarised. So a stack's barriers are for the film's middle, between faces whose own can differ by 2 eV. An insulator that is grown on a sheet may meet it quite differently, and its screening of the sheet's gap isn't included.", "A stack has a gap if r²SCAN gives it over 0.3 eV at its one k-point. The others are averaged in, and the mean is unsound if they are the majority.", "By our own rule, a cell is partly crystallised if its cations' strongest Bragg peak is over half a perfect crystal's. Glassy ones have 0.15 to 0.4 of it, and some lie between.", "The hybrid's gaps of these glasses can miss those of real films by about 2 eV either way. Silica's is 9.9 eV against a measured 8.9 (Afanas'ev and Stesmans, 2000).", "The quick quench leaves defects in some films, such as molecules of water, or silicon with under four anions."], "this_stack": {"electron_barrier_ev": 1.833, "hole_barrier_ev": 1.826, "r2scan_gap_at_one_k_point_ev": 2.119}, "mean_of_all_stacks": {"electron_barrier_ev": 1.672, "hole_barrier_ev": 1.987, "percent_with_a_gap": 100.0}, "partly_crystallised": false, "strongest_bragg_peak_of_the_cations": 0.312, "closest_pair_across_without_hydrogen": {"atoms": "S–O", "angstrom": 2.93}, "hydrogens_on_no_anion": 0, "quench_ps": 14.4, "structure_from_learned_potential": {"lattice_angstrom": [[11.0, 0.0, 0.0], [-5.5, 9.526, 0.0], [0.0, 0.0, 24.501]], "sites_fractional": [["Mo", 0.1524, 0.6628, 0.0708], ["S", 0.8179, 0.3286, 0.0073], ["S", 0.8199, 0.3311, 0.1343], ["Mo", 0.3188, 0.9973, 0.0715], ["S", 0.9858, 0.6621, 0.0068], ["S", 0.9849, 0.6628, 0.1336], ["Mo", 0.1529, 0.1632, 0.0698], ["S", 0.8174, 0.8281, 0.007], ["S", 0.8184, 0.8272, 0.1324], ["Mo", 0.3191, 0.496, 0.0702], ["S", 0.9854, 0.1628, 0.0066], ["S", 0.987, 0.1628, 0.1333], ["Mo", 0.4854, 0.8294, 0.0713], ["S", 0.1528, 0.4969, 0.0068], ["S", 0.1527, 0.4959, 0.1339], ["Mo", 0.485, 0.3295, 0.0706], ["S", 0.1538, 0.9967, 0.0067], ["S", 0.1509, 0.9968, 0.1338], ["Mo", 0.6507, 0.6609, 0.0701], ["S", 0.3195, 0.3303, 0.0066], ["S", 0.3183, 0.3296, 0.1336], ["Mo", 0.8191, 0.996, 0.0703], ["S", 0.4852, 0.6635, 0.007], ["S", 0.4852, 0.6616, 0.134], ["Mo", 0.6517, 0.1633, 0.0715], ["S", 0.3192, 0.8319, 0.0086], ["S", 0.3184, 0.8298, 0.1348], ["Mo", 0.8181, 0.4957, 0.0703], ["S", 0.4851, 0.1628, 0.0078], ["S", 0.4853, 0.1644, 0.1348], ["Mo", 0.9861, 0.8294, 0.0697], ["S", 0.6515, 0.4953, 0.0068], ["S", 0.652, 0.4959, 0.1337], ["Mo", 0.9858, 0.3295, 0.0704], ["S", 0.6512, 0.9969, 0.008], ["S", 0.6535, 0.9964, 0.1346], ["Sc", 0.5474, 0.7445, 0.3757], ["O", 0.5362, 0.7373, 0.4637], ["O", 0.1699, 0.5723, 0.5777], ["Ta", 0.6228, 0.0258, 0.5993], ["Ta", 0.1359, 0.7615, 0.754], ["O", 0.0376, 0.9248, 0.3439], ["O", 0.9656, 0.5046, 0.5148], ["O", 0.263, 0.8662, 0.3712], ["O", 0.5869, 0.1126, 0.5338], ["O", 0.4686, 0.1987, 0.7769], ["O", 0.9522, 0.0533, 0.4349], ["Ta", 0.4638, 0.7945, 0.7348], ["O", 0.571, 0.8892, 0.6622], ["O", 0.1213, 0.223, 0.6399], ["O", 0.4532, 0.7213, 0.8132], ["Sc", 0.7169, 0.9895, 0.2867], ["O", 0.9585, 0.5899, 0.7428], ["O", 0.7456, 0.2654, 0.7288], ["O", 0.0021, 0.1552, 0.8292], ["O", 0.5699, 0.9502, 0.4038], ["O", 0.3454, 0.897, 0.7142], ["Ta", 0.728, 0.8214, 0.6659], ["O", 0.8131, 0.2456, 0.4395], ["O", 0.2548, 0.4414, 0.4435], ["Ta", 0.9367, 0.3046, 0.3098], ["Ta", 0.219, 0.4709, 0.3597], ["O", 0.5825, 0.7719, 0.2904], ["O", 0.3271, 0.1347, 0.6701], ["O", 0.3774, 0.1371, 0.3332], ["O", 0.5617, 0.9605, 0.7788], ["O", 0.0323, 0.7503, 0.5434], ["Sc", 0.9753, 0.1581, 0.5806], ["O", 0.3238, 0.0898, 0.5418], ["Sc", 0.8408, 0.6172, 0.5064], ["O", 0.8052, 0.187, 0.5923], ["Sc", 0.1224, 0.2252, 0.4577], ["O", 0.4374, 0.342, 0.4678], ["Ta", 0.9194, 0.4148, 0.7127], ["Ta", 0.7876, 0.063, 0.4183], ["O", 0.1217, 0.973, 0.6208], ["Sc", 0.2976, 0.2206, 0.5981], ["Ta", 0.6226, 0.5121, 0.6159], ["Sc", 0.0199, 0.6186, 0.6001], ["O", 0.7905, 0.951, 0.5969], ["Sc", 0.4821, 0.909, 0.4786], ["O", 0.7606, 0.8937, 0.3718], ["O", 0.3427, 0.6172, 0.6766], ["O", 0.3429, 0.6618, 0.3645], ["O", 0.4984, 0.0609, 0.8767], ["O", 0.4477, 0.0867, 0.4442], ["Sc", 0.8098, 0.4241, 0.4043], ["O", 0.9266, 0.9517, 0.8927], ["O", 0.5406, 0.0107, 0.2859], ["Sc", 0.1007, 0.9435, 0.526], ["O", 0.1182, 0.9104, 0.4446], ["O", 0.5085, 0.3365, 0.5729], ["O", 0.356, 0.7666, 0.8953], ["Ta", 0.0949, 0.0543, 0.6922], ["O", 0.2388, 0.1794, 0.4087], ["O", 0.2696, 0.7265, 0.4808], ["O", 0.0741, 0.3863, 0.7209], ["O", 0.2001, 0.4513, 0.8576], ["O", 0.8996, 0.9827, 0.6953], ["O", 0.8678, 0.1767, 0.2522], ["O", 0.0288, 0.3099, 0.5161], ["Ta", 0.4963, 0.2185, 0.5029], ["O", 0.3303, 0.8526, 0.5932], ["Ta", 0.2625, 0.418, 0.6957], ["O", 0.9189, 0.434, 0.6403], ["O", 0.0321, 0.2774, 0.3714], ["O", 0.868, 0.8238, 0.4962], ["O", 0.3487, 0.4543, 0.7613], ["O", 0.0971, 0.6583, 0.8295], ["O", 0.3459, 0.5387, 0.5325], ["O", 0.2452, 0.9153, 0.8113], ["Ta", 0.4702, 0.5366, 0.4744], ["O", 0.6128, 0.7513, 0.7296], ["Ta", 0.2506, 0.6326, 0.8407], ["O", 0.5199, 0.0879, 0.6411], ["O", 0.5376, 0.5558, 0.4001], ["O", 0.2872, 0.1932, 0.8602], ["Ta", 0.156, 0.5217, 0.4994], ["O", 0.0933, 0.9105, 0.7342], ["Sc", 0.694, 0.8123, 0.5294], ["O", 0.6952, 0.3729, 0.4889], ["Ta", 0.2835, 0.936, 0.6463], ["O", 0.6199, 0.4185, 0.6782], ["O", 0.757, 0.1358, 0.3459], ["O", 0.0811, 0.521, 0.421], ["Sc", 0.379, 0.6809, 0.5968], ["O", 0.3287, 0.4027, 0.3338], ["O", 0.8964, 0.641, 0.4225], ["Sc", 0.9088, 0.8489, 0.4109], ["O", 0.1245, 0.7469, 0.668], ["O", 0.5335, 0.8554, 0.5544], ["Sc", 0.2178, 0.3004, 0.8171], ["O", 0.1204, 0.4592, 0.2935], ["Ta", 0.3718, 0.0939, 0.8345], ["O", 0.6814, 0.9279, 0.8875], ["O", 0.3846, 0.4121, 0.6417], ["O", 0.2589, 0.676, 0.7598], ["O", 0.5873, 0.6792, 0.6087], ["O", 0.1751, 0.2079, 0.7399], ["O", 0.8661, 0.9414, 0.2485], ["Sc", 0.8201, 0.2966, 0.5192], ["O", 0.6305, 0.5918, 0.5184], ["Sc", 0.5516, 0.2275, 0.7032], ["O", 0.6144, 0.3157, 0.3776], ["Ta", 0.5279, 0.9051, 0.8562], ["O", 0.7896, 0.5412, 0.5844], ["Sc", 0.4356, 0.3289, 0.3765], ["O", 0.7255, 0.9997, 0.4899], ["Sc", 0.5382, 0.1062, 0.3613], ["Sc", 0.1325, 0.7246, 0.423], ["O", 0.1182, 0.1398, 0.5342], ["O", 0.7844, 0.6933, 0.6614], ["Ta", 0.2132, 0.0086, 0.3742], ["O", 0.8633, 0.4172, 0.3269], ["H", 0.9315, 0.0192, 0.2261], ["H", 0.4503, 0.9437, 0.2715], ["H", 0.4999, 0.7174, 0.2687], ["H", 0.8504, 0.8554, 0.232], ["H", 0.9729, 0.069, 0.8534], ["H", 0.9279, 0.8678, 0.883], ["H", 0.8261, 0.9272, 0.8943], ["H", 0.9267, 0.1334, 0.8041]]}, "structure_after_r2scan": {"lattice_angstrom": [[11.0, 0.0, 0.0], [-5.5, 9.526, 0.0], [0.0, 0.0, 24.501]], "sites_fractional": [["Mo", 0.1399, 0.6509, 0.0783], ["S", 0.805, 0.3163, 0.0143], ["S", 0.8081, 0.3208, 0.1416], ["Mo", 0.3066, 0.9843, 0.0788], ["S", 0.974, 0.651, 0.0139], ["S", 0.9726, 0.651, 0.1415], ["Mo", 0.1404, 0.1509, 0.0768], ["S", 0.8053, 0.8169, 0.0142], ["S", 0.8063, 0.8157, 0.1413], ["Mo", 0.306, 0.4841, 0.0779], ["S", 0.9722, 0.1503, 0.0136], ["S", 0.9762, 0.1517, 0.1407], ["Mo", 0.4727, 0.8173, 0.0794], ["S", 0.1397, 0.4848, 0.0141], ["S", 0.1391, 0.4834, 0.1418], ["Mo", 0.473, 0.3178, 0.0781], ["S", 0.1412, 0.9836, 0.0138], ["S", 0.1388, 0.9847, 0.1415], ["Mo", 0.639, 0.6504, 0.078], ["S", 0.3075, 0.3187, 0.0137], ["S", 0.3055, 0.3169, 0.1413], ["Mo", 0.8073, 0.9839, 0.0783], ["S", 0.4727, 0.6523, 0.0145], ["S", 0.4723, 0.6492, 0.1423], ["Mo", 0.6403, 0.152, 0.0794], ["S", 0.3075, 0.8184, 0.0154], ["S", 0.3054, 0.8171, 0.1428], ["Mo", 0.8063, 0.4846, 0.0775], ["S", 0.4738, 0.1507, 0.015], ["S", 0.4726, 0.152, 0.1426], ["Mo", 0.9731, 0.8175, 0.0775], ["S", 0.6391, 0.4841, 0.014], ["S", 0.6399, 0.4843, 0.1417], ["Mo", 0.9729, 0.3175, 0.0778], ["S", 0.639, 0.9847, 0.016], ["S", 0.6416, 0.9842, 0.1434], ["Sc", 0.5434, 0.7504, 0.3723], ["O", 0.5339, 0.7399, 0.4615], ["O", 0.1737, 0.5886, 0.5735], ["Ta", 0.6153, 0.0244, 0.5979], ["Ta", 0.147, 0.764, 0.7512], ["O", 0.0283, 0.9191, 0.3369], ["O", 0.9595, 0.4965, 0.5131], ["O", 0.3015, 0.908, 0.3575], ["O", 0.5855, 0.1101, 0.5309], ["O", 0.4754, 0.2048, 0.7786], ["O", 0.9599, 0.058, 0.4284], ["Ta", 0.4776, 0.8044, 0.7345], ["O", 0.5837, 0.8982, 0.6614], ["O", 0.1244, 0.2191, 0.6379], ["O", 0.4635, 0.7276, 0.8131], ["Sc", 0.7065, 0.0179, 0.2633], ["O", 0.971, 0.5898, 0.7381], ["O", 0.751, 0.2664, 0.7277], ["O", 0.0049, 0.1593, 0.8289], ["O", 0.5707, 0.9524, 0.3983], ["O", 0.3558, 0.9035, 0.7125], ["Ta", 0.7356, 0.8195, 0.6625], ["O", 0.8081, 0.2383, 0.4322], ["O", 0.2502, 0.4433, 0.4402], ["Ta", 0.9298, 0.3091, 0.3055], ["Ta", 0.2108, 0.47, 0.3571], ["O", 0.5815, 0.8067, 0.2882], ["O", 0.3307, 0.1369, 0.6703], ["O", 0.3625, 0.1503, 0.3264], ["O", 0.5704, 0.9667, 0.7794], ["O", 0.0351, 0.749, 0.5427], ["Sc", 0.9758, 0.1493, 0.5793], ["O", 0.3252, 0.089, 0.5401], ["Sc", 0.8423, 0.6132, 0.5041], ["O", 0.8018, 0.1752, 0.5891], ["Sc", 0.1223, 0.2274, 0.4579], ["O", 0.4333, 0.343, 0.4664], ["Ta", 0.9269, 0.4116, 0.7111], ["Ta", 0.7918, 0.056, 0.4112], ["O", 0.1309, 0.9745, 0.6199], ["Sc", 0.2982, 0.2175, 0.5963], ["Ta", 0.6207, 0.5072, 0.6149], ["Sc", 0.0135, 0.617, 0.6008], ["O", 0.8079, 0.941, 0.5927], ["Sc", 0.4992, 0.9192, 0.4779], ["O", 0.7523, 0.8659, 0.3817], ["O", 0.3483, 0.6176, 0.6737], ["O", 0.3274, 0.6702, 0.366], ["O", 0.5033, 0.0646, 0.8776], ["O", 0.4437, 0.0801, 0.4437], ["Sc", 0.7879, 0.4155, 0.4031], ["O", 0.9328, 0.9531, 0.895], ["O", 0.548, 0.0608, 0.2756], ["Sc", 0.1066, 0.9367, 0.5182], ["O", 0.1243, 0.8905, 0.4348], ["O", 0.5108, 0.3347, 0.5705], ["O", 0.3602, 0.7698, 0.8947], ["Ta", 0.1012, 0.0544, 0.6911], ["O", 0.2345, 0.1752, 0.4075], ["O", 0.2855, 0.7342, 0.478], ["O", 0.083, 0.3852, 0.7205], ["O", 0.2088, 0.4554, 0.8556], ["O", 0.9052, 0.9818, 0.6937], ["O", 0.867, 0.2087, 0.2404], ["O", 0.031, 0.3107, 0.5139], ["Ta", 0.4941, 0.2197, 0.4991], ["O", 0.3575, 0.8697, 0.5916], ["Ta", 0.2715, 0.4222, 0.6945], ["O", 0.9269, 0.4284, 0.6384], ["O", 0.0344, 0.2868, 0.3674], ["O", 0.8824, 0.8277, 0.4925], ["O", 0.3582, 0.4556, 0.7599], ["O", 0.1053, 0.6604, 0.8255], ["O", 0.3413, 0.5352, 0.53], ["O", 0.2576, 0.9172, 0.8088], ["Ta", 0.4686, 0.5413, 0.472], ["O", 0.6205, 0.7551, 0.7276], ["Ta", 0.2601, 0.6366, 0.8386], ["O", 0.5234, 0.0972, 0.6404], ["O", 0.52, 0.5537, 0.3961], ["O", 0.2868, 0.1901, 0.86], ["Ta", 0.1505, 0.5246, 0.4975], ["O", 0.0989, 0.9087, 0.7329], ["Sc", 0.7061, 0.8175, 0.5244], ["O", 0.6935, 0.3655, 0.4864], ["Ta", 0.2942, 0.9427, 0.6442], ["O", 0.622, 0.4186, 0.6779], ["O", 0.7752, 0.1158, 0.3349], ["O", 0.0829, 0.5336, 0.4201], ["Sc", 0.3823, 0.6807, 0.5936], ["O", 0.3203, 0.4073, 0.3275], ["O", 0.8508, 0.621, 0.4197], ["Sc", 0.9034, 0.8263, 0.4085], ["O", 0.1391, 0.7514, 0.6645], ["O", 0.5465, 0.8551, 0.5531], ["Sc", 0.2244, 0.302, 0.8157], ["O", 0.1126, 0.471, 0.2926], ["Ta", 0.3763, 0.0952, 0.8348], ["O", 0.6845, 0.9309, 0.8914], ["O", 0.3875, 0.4104, 0.6388], ["O", 0.2722, 0.681, 0.7575], ["O", 0.5887, 0.6747, 0.6084], ["O", 0.1796, 0.2063, 0.7395], ["O", 0.876, 0.9659, 0.2563], ["Sc", 0.8176, 0.2834, 0.5136], ["O", 0.6338, 0.5968, 0.5132], ["Sc", 0.5563, 0.2296, 0.7048], ["O", 0.5936, 0.3034, 0.3771], ["Ta", 0.5345, 0.9094, 0.8577], ["O", 0.7875, 0.5371, 0.5821], ["Sc", 0.4256, 0.3316, 0.3732], ["O", 0.7309, 0.0012, 0.485], ["Sc", 0.5099, 0.0927, 0.3572], ["Sc", 0.202, 0.7394, 0.4077], ["O", 0.1147, 0.131, 0.5311], ["O", 0.791, 0.6913, 0.6602], ["Ta", 0.2041, 0.0116, 0.3678], ["O", 0.8424, 0.4045, 0.3252], ["H", 0.9634, 0.0439, 0.2436], ["H", 0.4819, 0.0614, 0.2499], ["H", 0.5006, 0.749, 0.2658], ["H", 0.9026, 0.9164, 0.2825], ["H", 0.9786, 0.0772, 0.8544], ["H", 0.9294, 0.87, 0.8807], ["H", 0.8339, 0.9309, 0.8982], ["H", 0.9414, 0.1242, 0.7983]]}, "definitions": "The barrier for holes is the channel's valence edge less the insulator's, and that for electrons is the insulator's conduction edge less the channel's. By our own rule, the glass's valence edge passes over one filled level for every 20 anions, which in oxides usually puts it 0.2 to 0.7 eV under the highest, and with nitrogen can put it further. Its conduction edge passes over up to as many empty levels that are spread over fewer than ten atoms.", "run_times": ["r²SCAN and HSE06 on the channel in our DFT code, 2 runs (3 to 12 atoms): 8 to 30 s each on 16 vCPUs (AMD EPYC, Intel Xeon).", "melt, quench and vibrations of the glass with PET-MAD, 6 runs (102 atoms): 1,487 to 1,581 s each on 4 vCPUs (AMD EPYC).", "r²SCAN relaxation of the glass in our DFT code, 6 runs (102 atoms): 207 to 460 s each on 16 vCPUs (AMD EPYC).", "levels of the glass in our DFT code, once with HSE06 and twice with dielectric-dependent PBE0, 6 runs (102 atoms): 228 to 411 s each on 16 vCPUs (AMD EPYC).", "melt and quench of the film with PET-MAD, 16 runs (126 atoms): 1,460 to 3,200 s each on 4 vCPUs (AMD EPYC).", "relaxation of the sheet on the film with PET-MAD and D3, 16 runs (162 atoms): 313 to 910 s each on 4 vCPUs (AMD EPYC).", "r²SCAN+rVV10 relaxation of the stack in our DFT code, 15 runs (162 atoms): 59 to 222 s each on 16 vCPUs (AMD EPYC, Intel Xeon).", "r²SCAN+rVV10 relaxation of the stack in our DFT code, with no result as it stopped with an error, 2 runs: 212 to 232 s each on 16 vCPUs (Intel Xeon)."]}